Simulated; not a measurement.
{"material": "amorphous In₆₅Ga₃₅ oxide", "nominal_atomic_percent": {"Ga": 14.0, "In": 26.0, "O": 60.0}, "how_its_cells_were_made": "The learned potential PET-MAD-S 1.6 cooled 6 melts of about 100 atoms (starting temperature 3000 to 3500 K) at 71 to 200 K/ps, with its pressure corrected to DFT's, to 45% of their starting temperature, and then to 300 K in a few ps. VASP, in r²SCAN+rVV10 without spin, then relaxed each glass's atoms and volume at 0 K. Springs kept the hot anions from pairing. So fast a quench leaves more disorder than a real glass has, and the composition may really crystallise or unmix.", "cell": "Number 4 of 6. One cell's values scatter about the glass's.", "atoms_in_the_cell": {"Ga": 14, "In": 26, "O": 60}, "structure": {"method": "A learned potential's quench, last relaxed in r²SCAN+rVV10 by our DFT code.", "cubic_cell_side_angstrom": 10.835, "positions_angstrom": {"Ga": [[0.12, 1.56, 8.22], [7.18, 4.74, 4.61], [7.81, 1.71, 3.67], [4.81, 3.01, 3.52], [10.57, 2.5, 2.09], [0.15, 10.7, 10.81], [8.19, 1.47, 6.72], [6.24, 9.76, 8.19], [4.88, 1.98, 7.71], [10.75, 1.01, 5.06], [4.64, 7.59, 10.26], [4.1, 7.78, 3.11], [4.7, 4.8, 9.04], [7.03, 6.73, 9.46]], "In": [[8.04, 0.52, 0.0], [0.52, 4.33, 10.45], [10.23, 9.17, 2.57], [2.35, 2.04, 10.32], [4.68, 10.15, 0.66], [5.41, 2.22, 0.29], [3.87, 4.94, 5.82], [8.02, 3.62, 8.73], [9.45, 9.66, 8.31], [8.96, 6.66, 6.8], [1.55, 7.9, 0.55], [6.87, 7.33, 2.19], [10.7, 4.17, 6.04], [1.8, 6.13, 4.06], [5.38, 7.6, 5.89], [8.23, 9.36, 5.09], [9.78, 6.95, 10.3], [2.74, 1.69, 5.64], [2.27, 0.36, 2.68], [5.1, 10.38, 4.37], [1.67, 6.44, 7.85], [8.22, 4.23, 1.06], [3.01, 9.96, 8.44], [3.74, 5.05, 1.6], [0.86, 9.11, 5.7], [9.78, 6.19, 3.12]], "O": [[7.39, 7.82, 6.17], [7.61, 9.84, 9.44], [5.79, 8.45, 3.93], [5.13, 9.61, 6.55], [9.3, 4.75, 9.99], [6.55, 3.02, 4.22], [9.47, 10.47, 1.16], [0.85, 2.38, 6.04], [3.82, 9.64, 2.68], [7.07, 0.11, 4.12], [5.68, 8.36, 0.74], [3.44, 0.89, 7.41], [6.72, 2.17, 7.63], [0.58, 1.66, 0.68], [0.14, 4.84, 4.03], [10.34, 4.27, 1.52], [3.49, 7.25, 4.83], [6.53, 5.09, 8.72], [5.81, 5.56, 5.5], [2.57, 6.85, 2.13], [2.41, 3.92, 0.47], [4.31, 2.98, 6.23], [1.19, 9.8, 1.48], [8.54, 8.02, 3.28], [6.3, 0.57, 1.13], [7.84, 5.31, 2.92], [5.27, 3.55, 1.8], [1.83, 5.31, 6.02], [9.75, 0.71, 9.48], [3.19, 8.7, 10.31], [1.09, 3.0, 8.9], [1.07, 6.34, 9.94], [4.51, 5.81, 10.56], [10.04, 10.23, 4.37], [7.84, 10.52, 6.92], [4.47, 2.95, 9.33], [3.44, 4.26, 3.76], [0.7, 1.66, 3.4], [4.03, 1.35, 3.89], [0.46, 7.76, 4.06], [9.41, 2.65, 7.57], [4.93, 10.64, 9.29], [1.55, 0.28, 9.44], [8.68, 2.32, 2.19], [3.72, 5.72, 7.83], [7.41, 2.72, 10.55], [9.01, 1.89, 5.09], [5.7, 7.84, 8.73], [1.94, 10.7, 4.84], [5.11, 6.33, 2.54], [8.63, 4.89, 5.71], [10.58, 5.61, 7.56], [9.93, 8.49, 6.58], [8.56, 7.37, 8.72], [10.73, 8.9, 9.94], [7.68, 6.42, 0.37], [10.47, 7.26, 1.42], [10.75, 0.19, 6.95], [2.06, 8.45, 7.34], [3.54, 1.08, 0.92]]}}, "density": {"method": "The volume that VASP's r²SCAN+rVV10 gave after the learned potential's quench.", "known_error": "It was 4% from the measured density (root mean square) in 45 oxide glasses and dense films.", "g_per_cm3": 6.42}, "thermal_conductivity": {"method": "Calculated by the harmonic theory of Allen and Feldman, in r²SCAN+rVV10 without spin, by our plane-wave PAW DFT code. That relaxed the cell's atoms again at its volume, to 0.003 eV/Å, and found its force constants by perturbation theory, at 500 eV and Γ. They were interpolated to 4×4×4 wavevectors, with the long-ranged forces of the Born charges. A mode's diffusivity sums its couplings to the others by the heat flux, and we gave that sum's delta function a Gaussian's standard deviation of 1 meV, which is four spacings of the lower half of the modes. The modes have Bose–Einstein statistics, and the structure is frozen at every temperature. Anharmonicity, the long free paths of sound waves, any electrons' heat and a film's interfaces are left out.", "known_error": "It usually reads low, and it failed its check on films. For about 55 bulk oxide glasses at room temperature, it gave a median 0.8 of the measured value, and 0.65 to 1.1 for eight in ten. About a quarter of those were measured as diffusivities, which we multiplied by our own heat capacities. For 19 oxide and nitride films the median was 0.8 too, but that range was 0.5 to 1.6, and it predicted the changes between one laboratory's films no better than assuming none. In–Zn and In–Ga–Zn oxides read 0.45 to 0.75, and no oxide of Hf or Zr could be checked. Other temperatures are nearly unchecked, and the cold values can be much lower still, as Si₃N₄'s was at 100 K.", "at_300_k_w_per_m_k": 0.776, "along_x_y_and_z_at_300_k_w_per_m_k": [0.823, 0.746, 0.759], "by_temperature_w_per_m_k": {"100 K": 0.441, "150 K": 0.577, "200 K": 0.669, "250 K": 0.732, "300 K": 0.776, "400 K": 0.829, "500 K": 0.857, "600 K": 0.874}}, "dielectric_response": {"method": "Perturbation theory in r²SCAN+rVV10 by our DFT code, on a shifted 2×2×2 mesh, with the ions' part from the harmonic modes at Γ. One soft mode can dominate that part in a cell.", "known_error": "These weren't themselves checked against measurements. In 356 oxide cells both constants were a median 2% above those of a method in VASP, whose static constant erred by about 25% against measured oxides. That one was 1.6 to 1.8 times too high for five of nine films with much La or Zr, and only 0.4 to 0.6 of the four highest measured constants, those of Nb₂O₅, SrTa₂O₆, LaLuO₃ and a bismuth borate.", "electronic_dielectric_constant": 4.25, "static_dielectric_constant": 15.6, "mean_born_charges_e": {"Ga": 2.99, "In": 3.26, "O": -2.11}}, "notes_on_the_results": {"remarks": ["1 of the 6 melts showed Bragg peaks at first, and ended amorphous only when cooled again, faster."]}, "run_times": ["r²SCAN+rVV10 relaxation, perturbation theory with a field and Allen–Feldman sums in our DFT code (100 atoms): 757 s on 16 vCPUs (AMD EPYC)."]}